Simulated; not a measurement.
{"step": "Co(iPr-dad)2* → Co(CH3CH(CH3)NCHCNCH(CH3)CH3)(iPr-dad)* + H*", "covered_by": "H*, 16 in the cell, or 10.2 a nm²", "abbreviations": {"iPr-dad": "1,4-diisopropyl-1,4-diazabutadiene, C8H16N2"}, "face": "CoSi(100)", "about": "Part of a network of reactions for the thermal atomic layer deposition of CoSi on itself. The slab was cut from the crystal at rev-vdW-DF2's lattice (a = 4.419 Å), and is 7.5 Å thick, with its lowest 50% of atoms held and Co and Si outermost. In rev-vdW-DF2 it had the lowest surface energy, by only 1 to 3%, of 29 endings of 6 low-index faces that aren't polar, each in its smallest cell, at chemical potentials midway between those of the film's equilibria with its two neighbouring solids. In rev-vdW-DF2's tests of this slab with Cl, CO and an adatom, a finer k-mesh than the energies' moved an energy of adsorption by up to 0.008 eV (0.5%), a wider cell (where the site was the same) by 0.005 eV (0.3%), and more held layers by 0.01 eV (0.7%), where the percentages are of those energies' mean size. The clean slab has no moment in rev-vdW-DF2, but r²SCAN+rVV10 has a magnetic state that is 20 meV an atom lower, which isn't used.", "method": "Plane-wave PAW DFT in our DFT code. rev-vdW-DF2 made the structures and vibrations, from starts that learned potentials proposed, and r²SCAN+rVV10, optB88-vdW and RPBE are single points on those structures. optB88-vdW is close kin to rev-vdW-DF2, so their agreement shows little. RPBE has no dispersion, so it binds large fragments too weakly, to the slab and to each other. A star marks what is adsorbed. Energies are electronic, with no zero-point energy unless they say so. PET-MAD ran with D3 dispersion. The slab is Co64Si64, with its lowest 64 atoms held, in a cell of 1.56 nm² by 30 Å, with a dipole correction. Its k-mesh is 2×2 shifted for structures and 2×2 shifted for energies, which are extrapolated from a Gaussian smearing of 0.2 eV. Each energy had a search for lower electronic states. rev-vdW-DF2's also tested for a magnet, and the other methods have spin only where it found one. In a bond or a structure the slab's atoms are marked (s) and the layer's (l), and z is from the slab's highest atom under the layer alone. Atoms count as bonded within 1.22 times the sum of their covalent radii plus 0.1 Å, and hollows of different stacking aren't told apart. Wavenumbers are with the slab held still, so by the reduced mass the stretch of a bond to one of its atoms is too low, by up to about half where that atom is much the lighter. The layer is held still too, so the stretch of a heavy atom's bond to one of its light atoms can be several times too low. The layer's copies are spectators, and whatever the equation names is added to them. Every structure has that same count, which stay whole on the slab but are arranged anew, and its energy is taken against the layer alone, as its own search arranged it, which needn't be the lowest way. What is added can squeeze the spectators into the rest of a small cell, which can cost more than on a wide face at this coverage. Only a metal atom that is added, bare or in a complex, may bond to spectators, and not if one of its ligands is their like. Any other bond to one counts as another species, and so as another step. Whether such a layer would form, or last at a process's temperature, isn't tested here. Each reactant and product is at its lowest found, in a cell of its own with the whole layer. But Co(iPr-dad)2* was sought by landing the free molecule, so a lower form may lie behind a barrier. A path may pass through such a form, and the values still count from the given one.", "the_layer_alone_in_rev-vdW-DF2": {"copies_by_their_bonds": {"H to 1 Co": 8, "H to 1 Co and 1 Si": 8}}, "search": "The learned potential PET-MAD began 18 scans and 40 guesses with the bonds half made, tried tops in 64 further arrangements of the spectators, and refined the lowest. DFT tried 3 of its lowest paths, and a lower one may exist. Moves between sites, of the spectators too, are taken to be faster than the step.", "known_errors": ["Against 15 barriers of small molecules on Ru, Rh, Ir and NiAl, derived from measurements (three are those of functionals that match molecular beams, one of them RPBE), the mean absolute error was 0.41 eV (46% of the mean size) in rev-vdW-DF2, 0.50 (55%) in r²SCAN+rVV10, 0.35 (39%) in optB88-vdW and 0.16 (18%) in RPBE. On average rev-vdW-DF2 put the 7 from the gas 0.56 eV (77%) too low, the 5 splittings on the surface 0.29 eV (31%) too low and the 3 recombinations 0.28 eV (22%) too high. In rev-vdW-DF2, 29 differences between them of over 0.2 eV (0.87 on average) were 58% off, and 86% had the right sign. So rev-vdW-DF2 missed our pass mark (0.2 eV and 25%, with differences under 50% off and 85% right in sign). RPBE met it. Trends between faces are barely tested. No measured case had a halogen, a precursor or a large ligand, or was on Mo or a silicide.", "In all 26 whole reactions that were checked against tabulated enthalpies (of metal halides, carbonyls and RuO₄), all four methods put the way from the gaseous precursor to the film too far uphill, by a mean 1.6 to 1.9 eV a molecule (47% to 57% of the mean size). Their spread doesn't show this error, and how it's shared among the steps is unknown.", "That check is of clean faces. Among spectators only two values were checked, water's binding among O on Ru and CO's barrier to burning among O on Rh (with 0.44 of a layer, against the measured 0.5), and the mean absolute error was 0.18 eV (20% of the mean size) in rev-vdW-DF2, 0.33 (37%) in r²SCAN+rVV10, 0.18 (21%) in optB88-vdW and 0.27 (30%) in RPBE. These are too few for a pass.", "A lower arrangement may exist. A fragment that is no step's reactant has seldom had such a start.", "Of 161 random states and tops on covered faces, a search twice as long from another seed found one lower by over 0.1 eV for 29 (18%), by 1.12 eV at most, and only a higher one for 25. It found one for 1 of the 2 that had none.", "In 14 random cases with no spin in the narrower cells, VASP's r²SCAN+rVV10 gave the saddles' heights over their two ends within 0.008 eV of this program's on average (1.0% of their mean size), and 0.04 eV at worst."], "outcome": "The top is a saddle that was converged on DFT's forces, with a negative curvature along its mode. DFT relaxations from its two sides gave the structures before and after it. Those could stop at 0.05 eV/Å, so either may be a shelf and no true minimum.", "top_above_the_reactants_eV": {"covered": {"rev-vdW-DF2": 1.55, "r²SCAN+rVV10": 1.64, "optB88-vdW": 1.71, "RPBE": 2.31, "range": "0.76 eV, 42% of their mean size (0.16 eV without RPBE)"}, "clean": {"rev-vdW-DF2": 0.82, "r²SCAN+rVV10": 0.99, "optB88-vdW": 0.85, "RPBE": 0.31}}, "top_above_the_free_molecule_eV": {"covered": {"rev-vdW-DF2": 0.24, "r²SCAN+rVV10": 0.69, "optB88-vdW": 0.11, "RPBE": 2.64, "range": "2.53 eV, 275% of their mean size (0.58 eV without RPBE)", "signs": "agree"}, "clean": {"rev-vdW-DF2": -1.35, "r²SCAN+rVV10": -1.13, "optB88-vdW": -1.44, "RPBE": 1.06}}, "rise_of_the_top_from_the_clean_face_eV": {"rev-vdW-DF2": 1.59, "r²SCAN+rVV10": 1.82, "optB88-vdW": 1.55, "RPBE": 1.58, "range": "0.27 eV, 17% of their mean size (0.27 eV without RPBE)", "signs": "agree"}, "rates": {"about": "By transition-state theory, at kT/h over the highest in free energy of the top and the two sides, with no tunnelling, diffusion or count of equivalent paths. Where two fragments meet, a constant is per site, and is to be multiplied by both coverages. The adsorbate's atoms vibrate harmonically on a rigid slab, with imaginary modes and those under 50 cm⁻¹ raised to that, which understates the entropy of what is loosely bound. They leave out the layer's own vibrations and the entropy of its arrangements. The products apart have no energy here, so no rise to them is counted.", "°C": [200, 300, 400], "forward": {"rev-vdW-DF2_zero_point_change_to_the_top_eV": -0.17, "rev-vdW-DF2_prefactor_over_the_top_at_300_°C_per_s": "1.5e+12", "log10_rate_constant_per_s": {"rev-vdW-DF2": [-2.6, 0.0, 1.9], "r²SCAN+rVV10": [-3.6, -0.8, 1.2], "optB88-vdW": [-4.3, -1.4, 0.7], "RPBE": [-10.7, -6.7, -3.8], "range": [8.1, 6.7, 5.7], "range_without_RPBE": [1.7, 1.4, 1.2]}}, "from_the_gas": {"about": "Of an ideal gas that is trapped at every collision, and then either leaves or takes this step, on 15 sites a nm². It assumes a free way to where the path begins, which may be a ready hole in the layer, so the real chance may be orders of magnitude lower.", "collisions_per_site_and_s_at_10_Pa": [4400.0, 4000.0, 3700.0], "log10_chance_per_collision_if_the_way_in_is_free": {"rev-vdW-DF2": [-9.6, -9.2, -8.8], "r²SCAN+rVV10": [-14.5, -13.2, -12.2], "optB88-vdW": [-8.3, -8.0, -7.9], "RPBE": [-35.2, -30.3, -26.8], "range": [26.9, 22.3, 18.9], "range_without_RPBE": [6.2, 5.2, 4.3]}}}, "in_rev-vdW-DF2": {"apart": {"Co(iPr-dad)2*": "it lies clear of the slab", "H*": "H to 1 Co"}, "along_the_path": {"before": {"eV_against_the_top_on_the_structures_mesh": -0.45, "parting_C41–H42_Å": 1.1, "bonded": "C to 1 Co"}, "top": {"eV_against_the_top_on_the_structures_mesh": 0.0, "parting_C41–H42_Å": 1.73, "bonded": "C to 1 Co; H to 1 Co"}, "after": {"eV_against_the_top_on_the_structures_mesh": -0.29, "parting_C41–H42_Å": 2.54, "bonded": "C to 1 Co; H to 2 Co"}}, "at_the_top": {"bonds_to_the_slab_Å": {"C41–Co(s)": [1.95], "H42–Co(s)": [1.51]}, "own_bonds_Å": {"C2–C6": 1.53, "C6–C8": 1.53, "Co1–N12": 1.83, "C6–N12": 1.48, "N12–C13": 1.34, "C13–C15": 1.4, "Co1–N17": 1.85, "C15–N17": 1.33, "N17–C18": 1.47, "C18–C20": 1.53, "C18–C24": 1.53, "C28–C32": 1.53, "C32–C34": 1.53, "Co1–N38": 1.85, "C32–N38": 1.48, "N38–C39": 1.32, "C39–C41": 1.47, "Co1–N43": 1.89, "C41–N43": 1.33, "N43–C44": 1.47, "C44–C46": 1.52, "C44–C50": 1.53}, "bader_charge_e": 0.15, "bader_charges_e": {"Co1": 0.96, "C2": 0.03, "C6": 0.34, "C8": 0.03, "N12": -1.02, "C13": 0.44, "C15": 0.49, "N17": -1.06, "C18": 0.34, "C20": 0.02, "C24": 0.01, "C28": 0.02, "C32": 0.34, "C34": 0.02, "N38": -1.08, "C39": 0.5, "C41": 0.35, "N43": -1.09, "C44": 0.35, "C46": 0.03, "C50": 0.02}, "work_function_eV": {"the_layer_alone": 4.95, "with_it": 3.45}, "wavenumbers_cm-1": "602i 32 41 43 53 58 63 67 79 80 85 87 102 110 118 122 139 152 172 182 209 214 222 229 238 242 245 247 250 254 260 275 280 285 312 315 337 369 382 396 413 431 438 455 477 500 517 535 550 590 603 628 636 682 699 739 824 826 833 852 858 861 898 900 904 905 921 924 926 927 934 943 993 1017 1054 1063 1083 1096 1104 1106 1109 1111 1127 1130 1150 1154 1156 1158 1216 1254 1264 1269 1286 1298 1301 1311 1327 1332 1339 1342 1346 1347 1354 1359 1361 1366 1368 1387 1418 1421 1422 1424 1425 1430 1433 1435 1437 1440 1441 1444 1447 1448 1449 1456 1457 1465 1483 1874 2825 2912 2922 2934 2937 2939 2941 2943 2946 2948 2973 2983 2985 2997 3000 3001 3005 3006 3009 3010 3011 3013 3014 3017 3019 3019 3022 3027 3032 3083 3102", "to_the_nearest_spectators_Å": ["H19–H(l) 2.14", "H25–H(l) 2.18", "H36–H(l) 2.26"], "structure_Å": "Co1 0.00 0.00 4.45; C2 0.84 1.63 8.12; H3 1.76 2.04 8.58; H4 0.25 1.16 8.91; H5 0.26 2.47 7.71; C6 1.21 0.63 7.03; H7 1.86 1.13 6.29; C8 1.98 -0.57 7.58; H9 1.40 -1.10 8.36; H10 2.93 -0.24 8.03; H11 2.22 -1.29 6.78; N12 0.02 0.20 6.27; C13 -0.95 -0.47 6.92; H14 -0.93 -0.62 8.00; C15 -1.94 -0.97 6.06; H16 -2.88 -1.40 6.39; N17 -1.63 -0.81 4.77; C18 -2.64 -0.94 3.70; H19 -2.08 -1.28 2.81; C20 -3.73 -1.96 3.99; H21 -3.32 -2.95 4.25; H22 -4.35 -2.07 3.09; H23 -4.40 -1.63 4.80; C24 -3.21 0.45 3.42; H25 -3.88 0.41 2.54; H26 -3.78 0.82 4.29; H27 -2.40 1.17 3.20; C28 -0.13 3.74 3.79; H29 0.03 3.92 2.71; H30 -1.12 3.27 3.91; H31 -0.13 4.71 4.29; C32 0.96 2.85 4.39; H33 0.75 2.73 5.46; C34 2.36 3.45 4.23; H35 3.13 2.78 4.66; H36 2.61 3.61 3.17; H37 2.42 4.42 4.74; N38 0.93 1.48 3.82; C39 1.03 1.33 2.52; H40 1.13 2.18 1.84; C41 1.03 -0.04 1.99; H42 2.53 -0.33 1.18; N43 0.76 -0.90 2.97; C44 1.16 -2.31 2.95; H45 1.15 -2.65 1.90; C46 0.21 -3.21 3.73; H47 0.55 -4.26 3.64; H48 -0.82 -3.16 3.34; H49 0.20 -2.94 4.80; C50 2.59 -2.42 3.50; H51 2.60 -2.11 4.56; H52 2.95 -3.45 3.43; H53 3.28 -1.77 2.94; Co(s) 1.47 -0.28 0.11; H(l) -1.39 -2.50 1.19; H(l) -5.59 0.12 1.22; H(l) 3.62 3.28 1.17"}}, "notes": ["Co(iPr-dad)2* is bound differently on the clean face (H to 1 Co; N to 1 Si; C to 1 Co), so the two faces' values are of unlike states.", "In RPBE the reactant lies above the free molecule at this structure, so barriers and rates from that state mean little there."], "doubts": ["The barrier to getting through the layer from the gas has no estimate here, and may be what limits this step.", "Some of these results are doubtful; see the notes after them."], "notes_on_the_results": {"doubts": ["Co(iPr-dad)2* has a moment, but r²SCAN+rVV10 would make the whole slab a magnet. So that method ran without spin, and its energy includes rev-vdW-DF2's change with spin, of -0.02 eV.", "Co(iPr-dad)2* on the clean face has a moment, but r²SCAN+rVV10 would make the whole slab a magnet. So that method ran without spin, and its energy includes rev-vdW-DF2's change with spin, of -0.00 eV.", "The clean face's top has a moment, but r²SCAN+rVV10 would make the whole slab a magnet. So that method ran without spin, and its energy includes rev-vdW-DF2's change with spin, of -0.02 eV."]}, "run_times": ["a search for a fragment's layers with the learned potential PET-MAD (165 atoms): 6,448 s on 16 vCPUs (Intel Xeon).", "anneals by molecular dynamics, and relaxations with a learned potential, and not DFT (144 atoms): 47 s on one shared H100.", "relaxations with a learned potential, and not DFT (144 atoms): 1 s on one shared H100.", "rev-vdW-DF2 relaxation of a slab in our DFT code, 4 runs (144 atoms): 123 to 362 s each on 16 vCPUs (AMD EPYC, Intel Xeon).", "rev-vdW-DF2 single point on a slab in our DFT code, with a search for lower electronic states, 4 runs (144 to 197 atoms): 66 to 962 s each on 16 vCPUs (AMD EPYC, Intel Xeon).", "a search for a fragment's poses with the learned potential PET-MAD (181 atoms): 3,180 s on 16 vCPUs (Intel Xeon).", "a search for a step's saddles with the learned potential PET-MAD, 2 runs (181 to 197 atoms): 2,018 to 5,821 s each on 16 vCPUs (Intel Xeon).", "a search for a fragment's poses among spectators with the learned potential PET-MAD (197 atoms): 1,400 s on 16 vCPUs (Intel Xeon).", "rev-vdW-DF2 search for a saddle and its ends in our DFT code, with the learned potential PET-MAD choosing the steps (197 atoms): 10,937 s on 16 vCPUs (Intel Xeon).", "r²SCAN+rVV10 single point on a slab in our DFT code, with a search for lower electronic states, 2 runs (144 to 197 atoms): 244 to 1,258 s each on 16 vCPUs (AMD EPYC, Intel Xeon).", "optB88-vdW single point on a slab in our DFT code, with a search for lower electronic states, 2 runs (144 to 197 atoms): 57 to 118 s each on 16 vCPUs (AMD EPYC, Intel Xeon).", "RPBE single point on a slab in our DFT code, with a search for lower electronic states, 2 runs (144 to 197 atoms): 112 to 131 s each on 16 vCPUs (Intel Xeon).", "rev-vdW-DF2 force constants of an adsorbate by finite differences in our DFT code, 9 runs (197 atoms): 2,786 to 8,246 s each on 16 vCPUs (Intel Xeon)."]}